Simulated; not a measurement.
{"formula": "Ba2InRuO6", "space_group": "P-3m1", "property": "band gap and magnetic moments under pressure", "method": {"name": "r²SCAN, from cells of slightly less and more volume with the shape and atoms relaxed, at 0 K", "program": "dft", "known_error": "In our tests of r²SCAN on nine mostly stiff crystals without moments, the gap's dE/d ln V was on average 1.0 eV from the measured one and its dE/dP 7 meV per GPa, though a soft crystal's error per GPa can be many times that, and those tests say nothing of a magnet's slopes."}, "notes": ["The remaining notes are on the crystal's structure and ground state.", "A real form can lie above another if it is made at high pressure or temperature. DFT can also misrank two forms, as r²SCAN puts rutile above anatase, and hcp Co above bcc.", "r²SCAN can choose the wrong magnetic order, or give one to a crystal that really has none."], "caution": "Some of these results are doubtful; see the notes after them.", "values": {"gap_slope_with_pressure_meV_per_GPa": null, "gap_slope_with_log_volume_eV": null, "least_direct_gap_slope_with_log_volume_eV": null, "log_moment_slope_with_log_volume": null, "hydrostatic_bulk_modulus_GPa": null}, "structure": {"cell": {"a": 5.862, "c": 14.509}, "sites": [["Ba", "2c", 0, 0, 0.2473], ["Ba", "2d", "1/3", "2/3", 0.0946], ["Ba", "2d", "1/3", "2/3", 0.4019], ["In", "1a", 0, 0, 0], ["In", "2d", "1/3", "2/3", 0.6514], ["Ru", "1b", 0, 0, 0.5], ["Ru", "2d", "1/3", "2/3", 0.8431], ["O", "6i", 0.1561, 0.8439, 0.5778], ["O", "6i", 0.1728, 0.8272, 0.9155], ["O", "6i", 0.513, 0.487, 0.2427]], "relaxed_in": "r²SCAN", "starting_structure": "a measured one from the Crystallography Open Database"}, "ground_state": {"method": "r²SCAN", "program": "dft", "energy_above_hull_meV_per_atom": 29, "band_gap_eV": 1.28, "magnetic_order": "antiferromagnetic"}, "notes_on_the_results": {"notes": ["Under pressure the cell has a strain that costs next to nothing, so no slope is given.", "Its elastic constants didn't settle whether the structure is mechanically stable, and these results are for it with its symmetry kept.", "The remaining notes are on the crystal's structure and ground state.", "The crystal lies 29 meV per atom above another structure of this formula, one from Alexandria in space group Fm-3m.", "Without a U, the gap in r²SCAN of a compound with moments on an open d shell can be several times too narrow.", "The ground state leaves out spin–orbit coupling, which is strong on Ru, and can change or remove the moments, and with them the order and any gap."]}, "run_times": {"this_property": ["r²SCAN relaxation in a fixed cell, 5 runs (60 atoms, 48 k-points, spin-polarised): from 2.7 min to 3.4 min (both of those: 9 steps) on 16 vCPUs, summing to 16 min."]}}